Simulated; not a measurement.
{"formula": "Ta2AlB6", "space_group": "P6/mmm", "property": "Bader charges", "method": {"name": "r²SCAN, with Bader's analysis of the density", "program": "our DFT code", "known_error": "In our tests on over 100 crystals, our DFT code's and VASP's mean charges of an element differed by 0.01 e in the median, and by about 0.3 e at most, in perchlorates, where our DFT code's match a calculation with all the electrons."}, "notes": ["A Bader charge is not an oxidation state: in a salt it's usually smaller, and in an alloy it also counts how the atoms share the space.", "Our own script averages the atoms' charges, and gives any maximum of the density on a bond between two like atoms of a non-metal or metalloid to those atoms.", "Electrons between the atoms, as in an electride, count as an atom's unless the density has a maximum there.", "The values leave out spin–orbit coupling."], "values": {"mean_charges_e": {"Ta": 1.5, "Al": 2.42, "B": -0.9}, "mean_basin_volumes_Å3": {"Ta": 11.5, "Al": 4.0, "B": 8.8}}, "structure": {"cell": {"a": 5.273, "c": 3.316}, "sites": [["Ta", "2c", "1/3", "2/3", 0], ["Al", "1a", 0, 0, 0], ["B", "6k", 0.3297, 0, 0.5]], "relaxed_in": "r²SCAN", "starting_structure": "a calculated one from the Alexandria database"}, "ground_state": {"method": "r²SCAN", "program": "our DFT code", "energy_above_hull_meV_per_atom": 110, "magnetic_order": "none"}, "run_times": {"this_property": ["Our DFT code, r²SCAN single point with Bader charges (9 atoms, 1,500 k-points): 24 s on 4 vCPUs (AMD EPYC)."]}}